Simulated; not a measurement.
{"material": "amorphous SiO₂/largely crystalline HfO₂ with an oxide layer of 75% Tl and 25% Ti", "family": "dipole layers between amorphous silica and largely crystalline hafnia", "design": {"dopant": "Tl", "codopant": "Ti", "share": 25}, "added_cations_1e14_per_cm2": {"Ti": 1.81, "Tl": 5.44}, "method": "Learned potentials made this structure. NEP89 quenched the two films, and PET-MAD relaxed them, and then, with every mass set to 25 u, melted the middle of the stack at 5000 K, held it at 3200 K for 4.5 ps, cooled it to 1400 K in 9 ps and then to 100 K, and relaxed it. r²SCAN at 500 eV (PAW, Γ point, dipole correction) then relaxed it for up to 12 steps, towards 0.12 eV/Å. Atoms tagged 0 stayed where the potentials put them, and those tagged 2 moved as one body. The undoped stacks' and crystalline oxides' values were calculated beforehand in the DFT code, with the same PAW files. A threshold shift is the vacuum step of a blank, which is the same stack with a layer of HfO₂, less this stack's.", "check_against_measurements": "This method missed its check: for six elements, differences between mean shifts were 0.32 V off, where 0.25 was allowed and predicting no change gives 0.44. That supports a large change's direction, and not its size. The other quantities are unchecked. Measured with Ti alone, in other stacks: about +0.25 V for 1 nm of its oxide (Maeng et al., Applied Physics Letters 96, 082905, 2010). No measured shift was compared for Tl.", "limits": "There is no silicon channel, gate metal or fixed charge, and the layer was put at the interface by hand. The potentials have no explicit long-range electrostatics. PET-MAD's energies favour large dipoles more than r²SCAN's do, so it probably exaggerates differences between layers. The slab's free faces can set its gap. The melt's height is fixed by an assumed volume for each oxide, which the added thickness mostly repeats.", "note": "This is one small glass. Its step scatters from glass to glass by 0.6 to 1.2 V, depending on the layer, so only the mean of many is a prediction. A state's shares are as the DFT code divides it among the atoms, and another division would give other shares.", "zero_of_the_shifts": "The blank only adds HfO₂ to HfO₂, which should shift nothing, yet its vacuum step lies 0.26 ± 0.05 V from that of the stack with no layer, for an unknown cause. So the zero of these shifts is unsure by about that much, and those from the blank were mostly more negative than the measured ones.", "threshold_shift_of_all_cells_V": {"mean": -0.962, "standard_error": 0.072, "cells": 125, "mean_from_the_stack_with_no_layer": -0.69}, "r2SCAN": {"vacuum_step_hafnia_less_silica_eV": -0.537, "slab_gap_eV": 3.291, "highest_filled_state_shares": {"O": 0.95, "Si": 0.0, "Hf": 0.05, "Tl": 0.0, "Ti": 0.0}, "lowest_empty_state_shares": {"O": 0.23, "Si": 0.01, "Hf": 0.02, "Tl": 0.72, "Ti": 0.03}, "threshold_shift_V": -0.963, "largest_force_left_eV_per_angstrom": 0.676, "dopants": {"Ti": {"effective_coordination_number": 4.39, "oxygen_bond_angstrom": 1.87, "share_of_its_oxygens_on_Si": 0.12, "share_of_its_oxygens_on_Hf": 0.75}, "Tl": {"effective_coordination_number": 2.45, "oxygen_bond_angstrom": 2.527, "share_of_its_oxygens_on_Si": 0.38, "share_of_its_oxygens_on_Hf": 0.54}}, "Si_O_Si_bridges": 46, "oxygens_on_one_Si": 4, "O_O_bonds": 0}, "structure_from_the_learned_potentials": {"cell_angstrom": [10.5, 10.5, 29.0], "elements": "O Si O O O O Si O O O Si O O O Si O O Si O Si O Si O O O Si O Si Si O Si Si O O O O Si O O O O O Si O O O O O Si Si Si Si O O O O O O O O Si O O Si Si Si O O Si O Si O O Hf O Hf Hf Hf Hf O Hf O Hf Hf O O Hf O Hf O Hf O Hf O O Hf O O O Hf O Hf O O O O O O O O O O Hf O O O O O O O O O O O Hf Hf Hf O Hf O O Hf O O O O Hf O Hf O Hf O O O O O Tl Ti Tl Tl O Tl Ti O O O Tl O Tl", "tags": "010100001001101001000101011101000010001111011110110101011011111010010011112211221221121212112222111112212221122121222111122212211112121112222121111111111111111", "positions_angstrom": [[2.121, 7.28, 5.138], [5.844, 8.84, 9.767], [10.264, 1.556, 7.873], [4.684, 2.669, 13.574], [2.691, 8.242, 7.628], [8.355, 8.876, 6.693], [4.831, 10.38, 6.022], [0.05, 10.174, 5.913], [8.553, 1.359, 10.893], [6.27, 8.581, 8.261], [0.687, 0.964, 6.65], [2.008, 9.64, 11.29], [1.52, 2.619, 9.773], [10.127, 7.461, 5.51], [1.337, 8.164, 11.249], [0.096, 8.623, 7.925], [5.405, 4.219, 6.288], [5.384, 5.974, 10.058], [1.073, 3.748, 7.478], [0.381, 2.865, 8.633], [3.674, 9.359, 5.444], [9.152, 2.864, 11.0], [3.021, 3.514, 5.615], [8.254, 6.664, 11.884], [0.8, 4.905, 5.155], [3.348, 3.565, 13.452], [6.902, 5.285, 13.658], [5.195, 1.106, 13.311], [0.868, 6.426, 5.722], [2.495, 2.683, 12.37], [1.425, 3.586, 5.903], [3.498, 0.993, 8.245], [4.831, 1.484, 5.548], [4.603, 10.494, 7.615], [6.682, 10.129, 10.233], [6.742, 6.724, 6.531], [9.913, 8.779, 6.463], [4.023, 2.496, 7.847], [3.411, 0.888, 9.843], [1.559, 4.802, 11.209], [6.11, 7.384, 10.408], [8.316, 3.954, 11.807], [6.857, 8.356, 6.775], [3.807, 6.034, 10.407], [2.206, 7.158, 12.195], [9.606, 3.416, 9.518], [6.2, 5.012, 11.05], [1.055, 6.288, 7.341], [2.792, 5.766, 11.607], [7.409, 5.259, 12.143], [1.317, 7.613, 8.231], [8.917, 8.029, 12.484], [0.813, 2.128, 5.5], [10.319, 8.305, 11.697], [2.126, 0.716, 7.392], [4.117, 0.275, 12.378], [2.552, 4.012, 14.777], [6.137, 9.443, 5.779], [8.104, 9.452, 12.227], [1.407, 7.431, 9.808], [3.488, 10.247, 10.986], [0.004, 2.709, 11.899], [3.683, 5.022, 12.757], [5.452, 5.758, 6.902], [7.503, 0.263, 11.466], [3.242, 7.932, 6.11], [4.287, 6.706, 6.295], [4.316, 9.072, 10.252], [4.372, 2.923, 6.304], [5.309, 5.519, 8.508], [1.414, 3.184, 11.292], [9.193, 7.95, 14.059], [6.129, 1.505, 18.097], [7.867, 5.634, 18.652], [2.597, 3.221, 21.84], [4.347, 4.636, 22.326], [4.495, 5.538, 18.38], [9.626, 2.925, 19.705], [4.346, 9.883, 22.34], [6.101, 5.748, 22.046], [6.108, 8.188, 19.729], [9.596, 3.218, 21.844], [0.846, 4.633, 22.326], [2.596, 8.078, 19.835], [4.335, 5.482, 16.343], [2.596, 0.496, 22.044], [9.597, 8.215, 19.742], [4.346, 8.509, 23.812], [0.802, 0.279, 18.427], [7.843, 3.26, 23.799], [4.364, 0.272, 18.427], [6.185, 4.28, 18.206], [9.598, 1.967, 23.428], [2.596, 8.469, 21.856], [4.343, 3.264, 23.797], [0.848, 9.881, 22.34], [9.569, 1.528, 18.075], [2.614, 4.416, 18.25], [4.101, 9.578, 16.582], [0.75, 5.569, 18.456], [9.488, 9.558, 18.247], [7.849, 4.633, 22.33], [0.846, 6.067, 23.857], [7.851, 9.608, 20.237], [4.347, 0.824, 23.857], [6.094, 3.223, 21.842], [6.094, 8.471, 21.857], [0.853, 1.812, 19.867], [7.849, 4.352, 20.212], [0.847, 0.823, 23.858], [0.85, 3.262, 23.797], [0.755, 9.61, 20.18], [2.597, 7.214, 23.436], [4.348, 1.798, 19.888], [7.852, 6.067, 23.86], [9.596, 0.49, 22.049], [6.099, 0.496, 22.046], [0.804, 4.327, 20.142], [7.848, 7.079, 20.084], [6.233, 9.554, 18.257], [0.881, 7.039, 19.93], [9.598, 5.746, 22.042], [9.595, 8.467, 21.855], [4.347, 6.068, 23.856], [6.073, 2.916, 19.713], [7.845, 9.881, 22.342], [6.097, 1.971, 23.427], [4.317, 7.03, 19.828], [2.612, 2.916, 19.642], [7.858, 1.826, 20.008], [6.552, 1.155, 12.41], [2.598, 1.972, 23.426], [4.416, 9.592, 20.154], [2.596, 5.748, 22.041], [2.505, 6.968, 17.802], [2.545, 9.473, 18.462], [7.868, 0.361, 18.632], [7.847, 0.822, 23.862], [9.598, 7.214, 23.436], [0.847, 8.509, 23.812], [6.099, 7.216, 23.437], [4.408, 4.321, 20.129], [7.842, 8.508, 23.813], [6.206, 6.788, 18.176], [2.607, 1.459, 18.089], [5.531, 0.589, 14.759], [0.03, 10.16, 14.327], [2.566, 8.68, 16.616], [5.072, 6.944, 13.919], [6.406, 9.165, 15.696], [2.544, 7.348, 15.207], [6.412, 3.074, 15.705], [2.57, 5.672, 15.894], [1.17, 9.85, 16.451], [9.544, 6.793, 18.228], [9.53, 4.285, 18.21], [0.08, 3.169, 15.671], [0.819, 5.344, 16.406], [8.477, 6.27, 15.463]]}, "structure_after_r2SCAN": {"cell_angstrom": [10.5, 10.5, 29.0], "elements": "O Si O O O O Si O O O Si O O O Si O O Si O Si O Si O O O Si O Si Si O Si Si O O O O Si O O O O O Si O O O O O Si Si Si Si O O O O O O O O Si O O Si Si Si O O Si O Si O O Hf O Hf Hf Hf Hf O Hf O Hf Hf O O Hf O Hf O Hf O Hf O O Hf O O O Hf O Hf O O O O O O O O O O Hf O O O O O O O O O O O Hf Hf Hf O Hf O O Hf O O O O Hf O Hf O Hf O O O O O Tl Ti Tl Tl O Tl Ti O O O Tl O Tl", "tags": "010100001001101001000101011101000010001111011110110101011011111010010011112211221221121212112222111112212221122121222111122212211112121112222121111111111111111", "positions_angstrom": [[2.121, 7.28, 5.138], [5.932, 8.722, 9.803], [10.264, 1.556, 7.873], [4.992, 2.423, 13.366], [2.691, 8.242, 7.628], [8.355, 8.876, 6.693], [4.831, 10.38, 6.022], [0.05, 10.174, 5.913], [8.674, 1.15, 11.033], [6.27, 8.581, 8.261], [0.687, 0.964, 6.65], [2.098, 9.489, 11.288], [1.585, 2.599, 9.691], [10.127, 7.461, 5.51], [1.492, 7.987, 11.288], [0.096, 8.623, 7.925], [5.405, 4.219, 6.288], [5.506, 5.84, 10.08], [1.073, 3.748, 7.478], [0.381, 2.865, 8.633], [3.674, 9.359, 5.444], [9.262, 2.666, 11.099], [3.021, 3.514, 5.615], [8.422, 6.398, 11.89], [0.8, 4.905, 5.155], [3.568, 3.191, 13.344], [6.908, 5.142, 13.639], [5.295, 0.792, 13.344], [0.868, 6.426, 5.722], [2.763, 2.468, 12.122], [1.425, 3.586, 5.903], [3.498, 0.993, 8.245], [4.831, 1.484, 5.548], [4.603, 10.494, 7.615], [6.797, 9.944, 10.383], [6.742, 6.724, 6.531], [9.913, 8.779, 6.463], [4.023, 2.496, 7.847], [3.423, 0.79, 9.833], [1.669, 4.678, 11.302], [6.218, 7.259, 10.414], [8.399, 3.694, 11.966], [6.857, 8.356, 6.775], [3.97, 5.81, 10.555], [2.426, 7.025, 12.23], [9.628, 3.302, 9.612], [6.406, 4.832, 10.948], [1.055, 6.288, 7.341], [2.942, 5.567, 11.745], [7.506, 5.047, 12.16], [1.317, 7.613, 8.231], [9.087, 7.715, 12.587], [0.813, 2.128, 5.5], [10.529, 7.986, 11.892], [2.126, 0.716, 7.392], [4.281, 0.065, 12.289], [2.775, 3.157, 14.735], [6.137, 9.443, 5.779], [8.34, 9.143, 12.271], [1.46, 7.352, 9.798], [3.555, 10.111, 10.931], [0.178, 2.541, 11.898], [3.751, 4.784, 12.925], [5.452, 5.758, 6.902], [7.705, -0.026, 11.61], [3.242, 7.932, 6.11], [4.287, 6.706, 6.295], [4.381, 8.95, 10.178], [4.372, 2.923, 6.304], [5.309, 5.519, 8.508], [1.555, 3.052, 11.246], [9.273, 7.533, 14.172], [6.454, -0.33, 18.552], [8.183, 3.787, 19.147], [2.932, 1.292, 22.314], [4.683, 2.706, 22.8], [4.806, 3.679, 18.891], [9.938, 1.05, 20.166], [4.682, 7.953, 22.814], [6.437, 3.818, 22.52], [6.429, 6.322, 20.196], [9.931, 1.288, 22.318], [1.182, 2.704, 22.8], [2.937, 6.261, 20.264], [4.581, 3.596, 16.832], [2.932, -1.434, 22.518], [9.932, 6.335, 20.204], [4.681, 6.58, 24.286], [1.124, -1.525, 18.938], [8.178, 1.331, 24.273], [4.714, -1.522, 18.966], [6.503, 2.436, 18.666], [9.933, 0.038, 23.902], [2.932, 6.54, 22.33], [4.679, 1.334, 24.271], [1.183, 7.952, 22.814], [9.903, -0.322, 18.55], [2.93, 2.643, 18.851], [4.438, 8.177, 16.948], [1.075, 3.711, 18.928], [9.84, 7.7, 18.73], [8.184, 2.704, 22.804], [1.182, 4.138, 24.331], [8.19, 7.703, 20.693], [4.683, -1.105, 24.331], [6.43, 1.294, 22.316], [6.43, 6.541, 22.331], [1.158, -0.06, 20.396], [8.196, 2.447, 20.664], [1.183, -1.106, 24.332], [1.185, 1.332, 24.271], [1.126, 7.707, 20.637], [2.933, 5.285, 23.91], [4.698, -0.058, 20.409], [8.188, 4.138, 24.334], [9.932, -1.439, 22.523], [6.434, -1.434, 22.52], [1.085, 2.443, 20.612], [8.173, 5.187, 20.574], [6.523, 7.704, 18.752], [1.241, 5.169, 20.347], [9.934, 3.816, 22.516], [9.931, 6.538, 22.329], [4.682, 4.139, 24.33], [6.421, 1.051, 20.174], [8.181, 7.952, 22.816], [6.433, 0.042, 23.901], [4.631, 5.157, 20.306], [2.929, 1.072, 20.153], [8.181, -0.079, 20.468], [6.813, 0.679, 12.752], [2.933, 0.042, 23.9], [4.728, 7.696, 20.647], [2.931, 3.818, 22.515], [2.92, 5.284, 18.19], [2.932, 7.715, 18.917], [8.188, -1.533, 19.092], [8.183, -1.107, 24.336], [9.934, 5.284, 23.91], [1.183, 6.579, 24.286], [6.434, 5.287, 23.911], [4.768, 2.443, 20.611], [8.178, 6.578, 24.287], [6.537, 4.929, 18.644], [2.927, -0.314, 18.632], [5.202, 0.252, 14.85], [0.578, 9.141, 14.872], [2.97, 7.139, 17.064], [5.123, 6.814, 14.105], [6.634, 9.227, 15.908], [3.073, 5.909, 15.629], [6.453, 2.471, 15.852], [2.934, 4.203, 16.312], [1.494, 8.182, 16.917], [9.839, 4.928, 18.685], [9.871, 2.43, 18.622], [-0.237, 2.022, 15.993], [1.262, 3.645, 16.882], [8.699, 5.584, 15.388]]}, "run_times": ["melt and quench of 2 cells with the learned potential PET-MAD, 64 runs (159 atoms): 1,997 to 5,311 s each on 4 vCPUs (AMD EPYC, Intel Xeon).", "r²SCAN relaxation, 125 runs (159 atoms): 112 to 1,273 s each on 16 vCPUs (AMD EPYC, Intel Xeon).", "HSE06 single point, 4 runs (159 atoms): 459 to 720 s each on 16 vCPUs (AMD EPYC)."]}